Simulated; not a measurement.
{"formula": "Li2CuP2O7", "space_group": "C2/c", "property": "Bader charges", "method": {"name": "r²SCAN+U (U = 3 eV on Cu), with Bader's analysis of the density", "program": "our DFT code", "known_error": "In our tests on over 100 crystals, our DFT code's and VASP's mean charges of an element differed by 0.01 e in the median, and by about 0.3 e at most, in perchlorates, where our DFT code's match a calculation with all the electrons."}, "notes": ["Sites are numbered by element in the order of the structure's list, and are given only where an element's atoms differ by 0.05 e or more.", "A Bader charge is not an oxidation state: in a salt it's usually smaller, and in an alloy it also counts how the atoms share the space.", "Our own script averages the atoms' charges, and gives any maximum of the density on a bond between two like atoms of a non-metal or metalloid to those atoms.", "The remaining notes are on the crystal's structure and ground state.", "In our tests on ten oxides and oxychlorides of divalent Cu, the gap in r²SCAN with a U missed measured ones by 0.4 eV on average, and was from 1.0 too narrow to 0.4 too wide.", "r²SCAN+U can choose the wrong magnetic order, or give one to a crystal that really has none."], "caution": "The crystal's structure or ground state is in some doubt; see the notes after the results.", "values": {"mean_charges_e": {"Li": 0.91, "Cu": 1.3, "P": 3.88, "O": -1.55}, "charges_of_unlike_sites_e": {"O1": -1.61, "O2": -1.52, "O3": -1.51, "O4": -1.6}, "mean_basin_volumes_Å3": {"Li": 3.1, "Cu": 11.8, "P": 2.8, "O": 17.1}}, "structure": {"cell": {"a": 15.31, "b": 4.875, "c": 8.63, "beta": 114.61}, "sites": [["Li", "8f", 0.1887, 0.141, 0.0511], ["Cu", "4a", 0, 0, 0], ["P", "8f", 0.1013, 0.3676, 0.3135], ["O", "4e", 0, 0.532, 0.25], ["O", "8f", 0.0989, 0.1542, 0.4416], ["O", "8f", 0.1021, 0.2292, 0.1548], ["O", "8f", 0.1793, 0.424, 0.8876]], "relaxed_in": "r²SCAN+U (U = 3 eV on Cu)", "starting_structure": "a calculated one from the Materials Project"}, "ground_state": {"method": "r²SCAN+U", "program": "our DFT code", "energy_above_hull_meV_per_atom": 0, "magnetic_order": "antiferromagnetic"}, "notes_on_the_results": {"notes": ["The remaining notes are on the crystal's structure and ground state.", "Learned potentials relaxed some other structures of this formula and put them higher, and DFT didn't calculate them, so one may still be lower."]}, "run_times": {"this_property": ["Our DFT code, r²SCAN+U single point with Bader charges (24 atoms, 160 k-points, spin-polarised): 71 s on 16 vCPUs (AMD EPYC)."]}}